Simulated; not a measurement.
{"material": "amorphous HfO₂", "defect": "N in place of O", "method": "These results are calculated by density functional theory, in the hybrid HSE06 unless a key names another functional. The film is modelled by 6 periodic cells, with no surface, which were chosen from 12 for a low energy and a wide gap. First the learned potential PET-MAD-S 1.6 quenched them from the melt at about 70 K/ps, with springs to keep hot anions from pairing. r²SCAN then aged each by keeping whichever of over 100 local disturbances lowered it, and r²SCAN+rVV10 relaxed it to zero stress. Plain r²SCAN then relaxed its atoms once more. Each site is a random O atom of a cell. The film only relaxes about the defect, and isn't melted or annealed with it, so an impurity that was there during growth may be bonded otherwise. Our plane-wave PAW DFT code relaxed each charge at fixed volume and spin, first in r²SCAN (500 eV) from distorted starts and from the neighbouring charges' structures, and then in HSE06 (450 eV) from the best of those, at Γ. Spin–orbit coupling and zero-point motion are left out. Charged cells have Kumagai and Oba's correction, and vertical levels that of Gake et al., both in our own code, with the film's dielectric constants from perturbation theory in r²SCAN, at Γ in one to three of its cells.", "known_error": "In our tests, mostly on vacancies, H and main-group guests in oxides and nitrides, a site's thermodynamic level in HSE06 moved by 0.05 eV in VASP at the same structures (root mean square), by 0.2 in a cell four times as large, and by 0.2 with 60% more starts, which moved a mean of six sites by 0.1. Most hardly moved, and a few by 1 eV or more. Those starts moved HSE06's vertical levels by 0.4 eV, and formation energies in both HSE06 and r²SCAN by 0.2, apart from two sites in Si₃N₄. Where we compared them, HSE06's gaps of such cells lay from about 1.5 eV under measured ones (SiO₂ and AlN) to about 1 over (Nb₂O₅), so whether a level near an edge is in a real film's gap isn't settled.", "check_against_measurements": "In HSE06, eleven vertical levels in amorphous oxides were 0.9 eV from measured absorption, photoemission and detrapping energies (root mean square), which misses our bar of 0.6, though an absorption also has the attraction that these leave out. The error in a change was 1.2 eV, against 2.1 for predicting none. HSE06's thermodynamic levels in two silicate glasses failed against redox potentials in melts: under 80% of pairs were in order, and changes were worse than predicting none. A melt compensates each charge and these cells don't, and the errors follow the defect's charge, by about 1 eV for each unit.", "definitions": "A level is the Fermi level at which two relaxed charges are equal in energy, whatever barrier lies between them. A vertical level keeps the atoms of its first charge, and has no attraction between electron and hole. Each method's edges are its own highest filled and lowest empty levels of the same cell with nothing added. They can be tail states, and they and the film's own traps can lie on the miscoordinated atoms that a fast quench leaves. U is the level at which a charge gains an electron less that at which it loses one. It is given only at sites where every carrier is on or beside the defect, so its mean needn't be the difference of the mean levels. A carrier counts as spread if under about half of it lies in a sphere of 15 atoms' volume. So small a cell can't hold a shallow, hydrogen-like state. A state with no unpaired electron is spin-restricted. Each method has its own state of each charge, which is the lowest that it found, except that one with a spread carrier has to be 0.7 eV lower to count, and one with a carrier trapped elsewhere 0.5 eV. Charges that weren't tried can be lower, as the film itself can trap further carriers. A bond is any contact within 0.45 Å of the covalent radii's sum that no third atom bridges at over 80°. Formation energies have the Fermi level at the method's own valence edge, and exchange atoms with N₂ molecules and O₂ molecules. They leave out what the glass itself gained, where undoing the defect shows a gain. An atom's spin or share is that in its Voronoi cell.", "charges_tried": ["+1", "0", "−1"], "site": "1 of 6", "place_angstrom": [8.49, 10.78, 0.35], "bonds_of_the_O_that_was_there_in_r2scan": "Hf at 2.01, Hf at 2.06, Hf at 2.06 Å", "the_host_cells_atoms_by_number_of_bonds_in_r2scan": {"Hf": {"6": 14, "7": 14, "8": 8}, "O": {"2": 1, "3": 41, "4": 29, "5": 1}}, "structure_before_relaxing_made_from_the_r2scan_host": {"lattice_angstrom": [[10.566, 0.143, -0.157], [0.142, 10.863, -0.103], [-0.16, -0.101, 11.085]], "positions_angstrom": {"Hf1": [2.83, 9.88, 4.2], "Hf2": [1.1, 7.46, 5.82], "Hf3": [1.39, 3.92, 6.67], "Hf4": [3.85, 0.9, 6.82], "Hf5": [7.63, 8.93, 0.02], "Hf6": [0.51, 0.97, 2.54], "Hf7": [5.43, 5.91, 0.82], "Hf8": [6.88, 2.79, 9.57], "Hf9": [0.2, 3.37, 9.79], "Hf10": [7.76, 5.95, 9.0], "Hf11": [4.7, 8.28, 9.58], "Hf12": [6.27, 1.46, 5.02], "Hf13": [2.4, 4.17, 1.29], "Hf14": [4.3, 10.54, 1.34], "Hf15": [9.91, 8.02, 3.05], "Hf16": [9.15, 10.54, 5.29], "Hf17": [3.37, 2.3, 9.87], "Hf18": [4.66, 7.24, 6.59], "Hf19": [7.89, 0.35, 2.36], "Hf20": [9.37, 0.56, 10.02], "Hf21": [6.86, 10.21, 8.13], "Hf22": [10.09, 8.23, 8.78], "Hf23": [8.76, 3.55, 6.16], "Hf24": [6.33, 8.5, 3.11], "Hf25": [0.06, 4.59, 3.46], "Hf26": [2.98, 2.38, 4.25], "Hf27": [1.3, 10.69, 7.79], "Hf28": [5.25, 2.62, 1.64], "Hf29": [8.43, 3.65, 1.19], "Hf30": [0.07, 6.25, 0.44], "Hf31": [7.87, 7.48, 5.91], "Hf32": [2.57, 5.91, 9.0], "Hf33": [5.49, 4.24, 6.86], "Hf34": [1.37, 9.25, 11.39], "Hf35": [6.95, 5.21, 3.91], "Hf36": [3.57, 5.76, 3.68], "O37": [3.37, 9.23, 10.92], "O38": [9.57, 8.49, 5.09], "O39": [4.22, 0.54, 4.81], "O40": [8.63, 4.25, 3.15], "O41": [2.27, 2.12, 6.36], "O42": [9.65, 5.28, 9.69], "O43": [1.65, 5.54, 2.61], "O44": [7.63, 1.1, 8.89], "O45": [7.4, 4.0, 7.93], "O46": [3.64, 5.94, 1.58], "O47": [0.39, 12.24, 8.94], "O48": [6.81, 3.52, 5.24], "O49": [5.11, 5.43, 5.17], "O50": [10.19, 3.73, 7.6], "O51": [8.99, 2.66, 10.37], "O52": [10.46, 3.65, 5.08], "O53": [4.62, 2.68, 5.79], "O54": [3.1, 7.26, 5.18], "O55": [4.35, 1.15, 11.2], "O56": [5.33, 8.9, 7.7], "O57": [0.48, 11.11, 0.58], "O58": [2.15, -0.59, 2.12], "O59": [1.9, 2.61, -0.04], "O60": [2.14, 3.74, 8.69], "O61": [1.23, 8.68, 4.12], "O62": [7.28, 10.46, 4.15], "O63": [7.04, 4.73, 10.56], "O64": [3.84, 1.41, 2.5], "O65": [6.16, 7.8, 1.01], "O66": [2.97, 0.69, 8.67], "O67": [1.38, 2.88, 2.81], "O68": [6.01, 9.84, 10.01], "O69": [10.43, 4.32, 0.96], "O70": [8.93, 7.05, 7.67], "O71": [0.64, 8.7, 7.35], "O72": [0.51, 8.13, 1.46], "O73": [8.61, 9.6, 9.19], "O74": [5.5, 6.5, 3.01], "O75": [8.98, 7.48, 10.52], "O76": [10.68, 6.4, 4.44], "O77": [6.57, 1.85, 3.04], "O78": [4.28, 3.85, 0.23], "O79": [2.4, 4.37, 4.91], "O80": [1.57, 5.08, 10.73], "O81": [3.95, 5.31, 7.51], "O82": [3.97, 3.81, 2.96], "O83": [7.83, 7.12, 3.82], "O84": [8.25, 5.44, 5.61], "O85": [5.99, 8.08, 5.23], "O86": [9.84, 10.76, 3.3], "O87": [0.06, 11.17, 6.43], "O88": [6.11, -0.6, 1.78], "O89": [9.62, 6.34, 2.04], "O90": [6.39, 6.3, 7.3], "O91": [4.21, 6.37, 10.19], "O92": [3.28, 7.69, 8.19], "O93": [6.61, 7.43, 9.67], "O94": [6.91, 2.36, 0.45], "O95": [5.85, 0.65, 6.95], "O96": [9.22, 1.97, 2.02], "O97": [1.09, 7.4, 10.07], "O98": [8.2, 1.56, 5.74], "O99": [6.47, 4.42, 1.95], "O100": [8.0, 9.49, 6.66], "O101": [0.52, 9.84, 9.56], "O102": [8.29, 8.94, 2.13], "O103": [1.32, 5.94, 7.26], "O104": [1.69, 0.76, 4.18], "O105": [2.78, 10.13, 6.31], "O106": [4.37, 9.18, 3.05], "O107": [5.03, 2.86, 8.65], "N108": [8.49, 10.78, 0.35]}}, "gap_in_hse06_ev": 5.63, "gap_in_r2scan_ev": 4.49, "levels": [{"charges": "+1/0", "above_valence_edge_in_hse06_ev": 2.45, "below_conduction_edge_in_hse06_ev": 3.18, "above_valence_edge_in_r2scan_ev": 1.52}, {"charges": "0/−1", "above_valence_edge_in_hse06_ev": 2.38, "below_conduction_edge_in_hse06_ev": 3.26, "above_valence_edge_in_r2scan_ev": 1.61}, {"charges": "+1/−1", "above_valence_edge_in_hse06_ev": 2.42, "below_conduction_edge_in_hse06_ev": 3.22, "above_valence_edge_in_r2scan_ev": 1.56}], "vertical_levels": [{"from_charge": "0", "to_charge": "+1", "above_valence_edge_in_hse06_ev": 0.32, "below_conduction_edge_in_hse06_ev": 5.32}, {"from_charge": "0", "to_charge": "−1", "above_valence_edge_in_hse06_ev": 3.7, "below_conduction_edge_in_hse06_ev": 1.93}, {"from_charge": "−1", "to_charge": "0", "above_valence_edge_in_hse06_ev": 1.13, "below_conduction_edge_in_hse06_ev": 4.5}], "u_by_charge_in_hse06_ev": {"0": -0.08}, "states_in_hse06": [{"charge": "+1", "unpaired_electrons": 0, "carriers": "on or beside the defect", "lowest_of_the_charges_tried_at_fermi_levels": "below 2.42 eV", "formation_energy_in_hse06_ev": 3.16, "formation_energy_in_r2scan_ev": 4.01, "correction_included_in_hse06_ev": 0.07, "bonds_of_the_added_N": "O at 1.49, Hf at 2.07, Hf at 2.12, Hf at 2.22 Å", "new_bonds_between_anions": ["O57–N108 at 1.49 Å"], "other_minima": [{"uncorrected_energy_over_this_in_hse06_ev": 0.97, "unpaired_electrons": 2}], "unpaired_electrons_tried_in_either_method": [0, 2], "starts": {"HSE06": 2, "r²SCAN": 12}, "largest_force_ev_per_angstrom": 0.017, "relaxed_positions_of_atoms_that_moved_over_0.15_angstrom": {"Hf1": [2.94, 9.82, 4.4], "Hf20": [9.32, 0.61, 9.84], "Hf34": [1.39, 9.11, 11.3], "O57": [-0.21, 10.67, 0.75], "O58": [2.02, -0.18, 1.55], "O72": [0.75, 8.03, 1.56], "O75": [9.22, 7.75, 10.66], "O93": [6.75, 7.36, 9.73], "O104": [1.76, 0.61, 4.08], "N108": [8.87, 10.78, 0.41]}}, {"charge": "0", "unpaired_electrons": 1, "carriers": "on or beside the defect", "formation_energy_in_hse06_ev": 5.61, "formation_energy_in_r2scan_ev": 5.52, "bonds_of_the_added_N": "Hf at 2.06, Hf at 2.10, Hf at 2.13 Å", "atoms_with_most_spin": [{"atom": "N108", "spin": 0.82}], "unpaired_electrons_tried_in_either_method": [1], "starts": {"HSE06": 1, "r²SCAN": 12}, "largest_force_ev_per_angstrom": 0.029, "relaxed_positions_of_atoms_that_moved_over_0.15_angstrom": {"O57": [0.34, 11.0, 0.61]}}, {"charge": "−1", "unpaired_electrons": 0, "lowest_of_the_charges_tried_at_fermi_levels": "above 2.42 eV", "formation_energy_in_hse06_ev": 7.99, "formation_energy_in_r2scan_ev": 7.13, "correction_included_in_hse06_ev": 0.09, "bonds_of_the_added_N": "Hf at 1.98, Hf at 1.99, Hf at 2.02 Å", "unpaired_electrons_tried_in_either_method": [0], "starts": {"HSE06": 1, "r²SCAN": 8}, "largest_force_ev_per_angstrom": 0.029, "relaxed_positions_of_atoms_that_moved_over_0.15_angstrom": {"O57": [0.63, 11.21, 0.54]}}]}